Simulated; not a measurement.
{"property": "binding energies and charge levels of a defect pair", "host": "orthorhombic Si₂N₂O", "formula": "Si2N2O", "space_group": "Cmc2_1", "defect": "B on a site of Si next to P on a site of Si", "symbol": "B_Si–P_Si", "method": "The defects' values and the gaps are calculated by DFT, and not measured. The main ones are the hybrid HSE06's, with PBE0's and r²SCAN's beside them where those were obtained. The program is the DFT code, a plane-wave PAW code, at 420 eV, with one mean-value k-point in each supercell. In every functional the cell is held at r²SCAN's lattice, and the host's sites and the distances between them are r²SCAN's. At each charge r²SCAN relaxed many starts in the small cell (sites, bonds made or broken, spins and random moves), and the best of those in the main cell. HSE06 then relaxed the best few at the charges that might be stable, with further starts where a carrier might settle on one atom. PBE0, whose gap is wider, relaxed HSE06's lowest states again. Charged cells have Kumagai and Oba's correction (Phys. Rev. B 89, 195205), by our own code, with the static permittivity. Band edges are the perfect crystal's in the same functional, a hybrid's from a coarse mesh plus r²SCAN's change to a fine one, and they aren't shifted to the measured gap. As a check of the size, r²SCAN's lowest structures were relaxed again in the large cell. There is no spin–orbit coupling, dispersion term or vibrational energy. Each run's spin is collinear and fixed. Open shells with no net spin were tried only on dangling bonds in a covalent crystal, or where some moments had turned over by themselves. Holes on separate anions were mostly tried only with parallel spins, so their net spin is undecided.", "known_error": "Against 60 measured levels of pairs, most of them in Si and none a deep one in an oxide, this method's HSE06 missed by 0.09 eV on average and by at most 0.42, so close levels or spins may be in the wrong order, and 14 of the 60 came out metastable or at or beyond a band's edge. Against 18 measured binding energies HSE06 missed by 0.21 eV on average and by at most 0.74, nearly always binding too strongly. Other functionals' values weren't checked against measurements. Levels in wide-gap oxides and nitrides are probably less sure, since they move with the share of exact exchange. The large cell moved about 95% of r²SCAN's levels and bindings by 0.09 eV or less, though it tends to move a layered host's further. Searching 61 defects again, with three times the random moves, found a lower state in HSE06 for 5 of them, by 0.2 to 0.5 eV, and at 7 of 183 stable charges.", "definitions": "The two parts are nearest neighbours of their kinds of site, and an interstitial lies beside its partner or on an atom beside it. A binding energy is the separate parts' energy less the pair's, so it's positive where they attract. At a fixed charge the parts share it in the cheapest way that their counted states allow, which may leave a hole (h⁺) or an electron (e⁻) to the crystal. At a given Fermi level each has its own stable charge, and electrons come and go at that level. A neutral defect is the lowest of its neutral state and its charged ones with their carriers given to the crystal, at the band's edge or self-trapped. Each charge has the lowest sites, shape and spin that were found for it, so a level may join states on unlike sites. Levels are thermodynamic. Stable charges, structures and unlabelled values are HSE06's. A level at or just beyond an edge is of a localised state, and may lie inside the real gap, above all where HSE06's is too narrow. Another functional's values are for the same charges, from its own valence band, and may lie outside its own gap. They're left out where no such state was obtained in it, or its lowest isn't counted. A state isn't counted if a carrier has over 30% of its weight spread on the far half of the atoms, so shallow, hydrogen-like levels are missing, and such a donor or acceptor shows as charged across the gap. Nor is one in which the host breaks down at an extreme charge, by joining its anions with more holes than the parts bring or by further atoms leaving their sites, though most that have a milder charge's shape do count, as do most pairs with v_O at +2. Such states weren't searched in full. A state's energy is its cell's less the perfect cell's, with its electrons exchanged at the valence band's top and no reservoir for its atoms. Its nearest atoms are in Å from its middle. An atom's moment is the spin in its share of the cell, which can be a neighbour's dangling bond's. A small v is a vacancy.", "notes_with_values_in_HSE06_unless_they_name_another_method": ["Some of these results are doubtful; see the notes after them."], "band_gap_eV": {"HSE06": 6.61, "PBE0": 7.36, "r2SCAN": 5.61}, "binding_energies": {"at_fixed_charge": [{"reaction": "B_Si(0) + P_Si(+1) → B_Si–P_Si(+1)", "binding_eV": {"HSE06": 0.24, "PBE0": 0.24, "r2SCAN": 0.31, "r2SCAN_in_the_large_cell": 0.34}}, {"reaction": "B_Si(-1) + P_Si(+1) → B_Si–P_Si(0)", "binding_eV": {"HSE06": 1.07, "PBE0": 1.07, "r2SCAN": 1.08, "r2SCAN_in_the_large_cell": 1.09}}, {"reaction": "B_Si(-1) + P_Si(-1) → B_Si–P_Si(-2)", "binding_eV": {"HSE06": -0.13, "PBE0": -0.13, "r2SCAN": -0.11, "r2SCAN_in_the_large_cell": -0.1}}, {"reaction": "B_Si(-1) + P_Si(-3) → B_Si–P_Si(-4)", "binding_eV": {"HSE06": -1.16, "PBE0": -1.16, "r2SCAN": -1.22, "r2SCAN_in_the_large_cell": -1.35}}], "by_fermi_level_in_HSE06": [{"fermi_level": "the valence band's top", "reaction": "B_Si(+1) + P_Si(+1) + e⁻ → B_Si–P_Si(+1)", "binding_eV": {"HSE06": -0.04}}, {"fermi_level": "mid-gap", "reaction": "B_Si(-1) + P_Si(+1) → B_Si–P_Si(0)", "binding_eV": {"HSE06": 1.07}}, {"fermi_level": "the conduction band's bottom", "reaction": "B_Si(-1) + P_Si(-3) → B_Si–P_Si(-4)", "binding_eV": {"HSE06": -1.16}}], "between_neutral_defects_in_HSE06": {"binding_eV": {"HSE06": 5.38}, "with_their_carriers_in_the_crystal": []}}, "stable_charges_in_HSE06": [1, 0, -2, -4], "charge_transition_levels": [{"transition": "(+1/0)", "above_valence_band_eV": {"HSE06": 0.25, "PBE0": 0.64, "r2SCAN": -0.18, "r2SCAN_in_the_large_cell": -0.15}, "below_conduction_band_in_HSE06_eV": 6.35}, {"transition": "(0/-2)", "above_valence_band_eV": {"HSE06": 5.28, "PBE0": 5.67, "r2SCAN": 4.56, "r2SCAN_in_the_large_cell": 4.57}, "below_conduction_band_in_HSE06_eV": 1.32}, {"transition": "(-2/-4)", "above_valence_band_eV": {"HSE06": 6.53, "PBE0": 6.92, "r2SCAN": 5.84, "r2SCAN_in_the_large_cell": 5.89}, "below_conduction_band_in_HSE06_eV": 0.08}], "levels_of_metastable_charges_between": [{"transition": "(0/-1)", "above_valence_band_eV": {"HSE06": 6.14, "r2SCAN": 5.4}, "below_conduction_band_in_HSE06_eV": 0.47}, {"transition": "(-1/-2)", "above_valence_band_eV": {"HSE06": 4.43, "r2SCAN": 3.72}, "below_conduction_band_in_HSE06_eV": 2.18}, {"transition": "(-3/-4)", "above_valence_band_eV": {"HSE06": 6.43, "r2SCAN": 5.84}, "below_conduction_band_in_HSE06_eV": 0.18}], "parts_alone": {"B_Si": {"stable_charges_in_HSE06": [1, 0, -1], "charge_transition_levels": [{"transition": "(+1/0)", "above_valence_band_eV": {"HSE06": 0.27, "PBE0": 0.65, "r2SCAN": -0.18, "r2SCAN_in_the_large_cell": -0.19}, "below_conduction_band_in_HSE06_eV": 6.33}, {"transition": "(0/-1)", "above_valence_band_eV": {"HSE06": 1.09, "PBE0": 1.47, "r2SCAN": 0.6, "r2SCAN_in_the_large_cell": 0.6}, "below_conduction_band_in_HSE06_eV": 5.52}]}, "P_Si": {"stable_charges_in_HSE06": [1, -1, -3], "charge_transition_levels": [{"transition": "(+1/-1)", "above_valence_band_eV": {"HSE06": 4.68, "PBE0": 5.07, "r2SCAN": 3.96, "r2SCAN_in_the_large_cell": 3.97}, "below_conduction_band_in_HSE06_eV": 1.92}, {"transition": "(-1/-3)", "above_valence_band_eV": {"HSE06": 6.01, "PBE0": 6.41, "r2SCAN": 5.29, "r2SCAN_in_the_large_cell": 5.27}, "below_conduction_band_in_HSE06_eV": 0.59}], "levels_of_metastable_charges_between": [{"transition": "(+1/0)", "above_valence_band_eV": {"HSE06": 5.4, "r2SCAN": 4.61}, "below_conduction_band_in_HSE06_eV": 1.21}, {"transition": "(0/-1)", "above_valence_band_eV": {"HSE06": 3.97, "r2SCAN": 3.32}, "below_conduction_band_in_HSE06_eV": 2.64}, {"transition": "(-1/-2)", "above_valence_band_eV": {"HSE06": 6.38, "PBE0": 6.76, "r2SCAN": 5.57, "r2SCAN_in_the_large_cell": 5.59}, "below_conduction_band_in_HSE06_eV": 0.23}, {"transition": "(-2/-3)", "above_valence_band_eV": {"HSE06": 5.65, "PBE0": 6.05, "r2SCAN": 5.0, "r2SCAN_in_the_large_cell": 4.95}, "below_conduction_band_in_HSE06_eV": 0.95}]}}, "states": [{"method": "HSE06", "charge": 2, "stable_for_fermi_levels_eV": null, "net_spin_μB": 2, "structure": "One B lies on a 4-fold site of Si, with 1 O at 1.41 Å and 3 N at 1.58 to 1.63 Å. One P lies on a 4-fold site of Si, with 1 O at 1.55 Å and 3 N at 1.64 to 1.65 Å. Those two atoms are 2.79 Å apart. Its largest moments, in μB, are 0.81 on N and 0.80 on N.", "energy_eV": {"HSE06": 363.948}, "of_which_Kumagai_Oba_correction_eV": 0.896}, {"method": "HSE06", "charge": 1, "stable_for_fermi_levels_eV": [0.0, 0.25], "net_spin_μB": 1, "structure": "One B lies on a 4-fold site of Si, with 1 O at 1.43 Å and 3 N at 1.54 to 1.66 Å. One P lies on a 4-fold site of Si, with 1 O at 1.56 Å and 3 N at 1.63 to 1.65 Å. Those two atoms are 2.80 Å apart. Its largest moments, in μB, are 0.80 on N.", "energy_eV": {"HSE06": 363.518}, "of_which_Kumagai_Oba_correction_eV": 0.199, "nearest_atoms": ["B -0.01 -0.80 -1.15", "P 0.01 0.80 1.15", "O -1.42 -1.03 -1.12", "N 0.83 -1.94 -0.53", "O -1.50 1.12 1.39", "N 0.37 0.62 -0.43", "N 0.35 -0.60 1.93", "N 0.84 2.02 1.89", "N 0.39 -0.62 -2.75"], "next_state_found": {"method": "HSE06", "higher_by_eV": {"HSE06": 0.13}, "net_spin_μB": 1, "structure": "One B lies on a 4-fold site of Si, with 3 N at 1.53 to 1.66 Å and 1 O at 1.59 Å. One P lies on a 4-fold site of Si, with 1 O at 1.54 Å and 3 N at 1.65 to 1.66 Å. Those two atoms are 3.04 Å apart. Its largest moments, in μB, are 0.77 on N."}}, {"method": "HSE06", "charge": 0, "stable_for_fermi_levels_eV": [0.25, 5.28], "net_spin_μB": 0, "structure": "One B lies 0.56 Å from a 4-fold site of Si, with 3 N at 1.48 to 1.49 Å. One P lies on a 4-fold site of Si, with 1 O at 1.47 Å and 3 N at 1.67 to 1.68 Å. Those two atoms are 3.71 Å apart.", "energy_eV": {"HSE06": 363.772}, "of_which_Kumagai_Oba_correction_eV": 0, "nearest_atoms": ["B 1.85 -0.06 -0.02", "P -1.85 0.06 0.02", "O -0.44 0.37 0.28", "N 2.26 1.17 0.70", "N 1.82 -0.12 -1.50", "N 1.81 -1.35 0.71", "N -2.28 -0.11 -1.58", "N -2.28 -1.40 0.73", "N -2.84 1.22 0.72"], "next_state_found": {"method": "HSE06", "higher_by_eV": {"HSE06": 0.18}, "net_spin_μB": 0, "structure": "One B lies on a 4-fold site of Si, with 1 O at 1.45 Å and 3 N at 1.56 to 1.73 Å. One P lies on a 4-fold site of Si, with 1 O at 1.58 Å and 3 N at 1.62 to 1.66 Å. Those two atoms are 2.99 Å apart."}}, {"method": "HSE06", "charge": -1, "stable_for_fermi_levels_eV": null, "net_spin_μB": 1, "structure": "One B lies on a 4-fold site of Si, with 1 O at 1.47 Å and 3 N at 1.57 to 1.59 Å. One P lies on a 4-fold site of Si, with 1 O at 1.65 Å and 3 N at 1.68 to 1.74 Å. Those two atoms are 3.04 Å apart. Its largest moments, in μB, are 0.41 on P, 0.12 on N and 0.11 on O.", "energy_eV": {"HSE06": 369.913}, "of_which_Kumagai_Oba_correction_eV": 0.302}, {"method": "HSE06", "charge": -2, "stable_for_fermi_levels_eV": [5.28, 6.53], "net_spin_μB": 0, "structure": "One P lies between the sites, with 1 O at 1.57 Å and 2 N at 1.81 Å. One B lies on a 4-fold site of Si, with 1 O at 1.52 Å and 3 N at 1.57 to 1.60 Å. A 4-fold site of Si is empty, 1.26 Å from the P and 3.22 Å from the B. Those two atoms are 2.75 Å apart.", "energy_eV": {"HSE06": 374.338}, "of_which_Kumagai_Oba_correction_eV": 1.103, "nearest_atoms": ["P -0.60 0.66 -0.29", "B 1.91 -0.36 0.16", "O 0.41 -0.30 0.43", "N 2.30 -1.70 0.88", "N 2.20 -0.44 -1.40", "N 2.66 0.87 0.85", "N -1.97 1.03 0.82", "N -1.52 -0.28 -1.54", "N -1.76 -1.86 0.93"], "next_state_found": {"method": "HSE06", "higher_by_eV": {"HSE06": 0.1}, "net_spin_μB": 0, "structure": "One P lies between the sites, with 1 O at 1.63 Å and 2 N at 1.71 to 1.81 Å. One B lies on a 4-fold site of Si, with 1 O at 1.47 Å and 3 N at 1.59 to 1.61 Å. A 4-fold site of Si is empty, 1.27 Å from the P and 3.08 Å from the B. Those two atoms are 2.58 Å apart."}}, {"method": "HSE06", "charge": -3, "stable_for_fermi_levels_eV": null, "net_spin_μB": 1, "structure": "One P lies between the sites, with 1 O at 1.59 Å and 1 N at 1.79 Å. One B lies on a 4-fold site of Si, with 1 O at 1.46 Å and 3 N at 1.57 to 1.62 Å. A 4-fold site of Si is empty, 1.69 Å from the P and 3.33 Å from the B. Those two atoms are 2.63 Å apart. Its largest moments, in μB, are 0.67 on P.", "energy_eV": {"HSE06": 380.973}, "of_which_Kumagai_Oba_correction_eV": 2.429}, {"method": "HSE06", "charge": -4, "stable_for_fermi_levels_eV": [6.53, 6.61], "net_spin_μB": 0, "structure": "One B lies on a 4-fold site of Si, with 1 O at 1.46 Å and 3 N at 1.55 to 1.61 Å. One P lies between the sites, with 1 O at 1.65 Å, 1 N at 1.76 Å and 1 Si at 2.41 Å. A 4-fold site of Si is empty, 3.42 Å from the B and 2.44 Å from the P. Those two atoms are 2.57 Å apart.", "energy_eV": {"HSE06": 387.399}, "of_which_Kumagai_Oba_correction_eV": 4.169, "nearest_atoms": ["B 1.75 -0.16 0.56", "P -0.09 0.29 -1.19", "O 0.34 0.20 0.40", "N 2.34 -0.42 -0.85", "N 1.91 -1.52 1.38", "N 2.49 1.03 1.35", "N -1.74 -0.30 -1.28", "N -1.97 -1.79 1.36", "N -2.79 1.17 1.39", "Si 1.27 -1.63 -1.70"], "next_state_found": {"method": "HSE06", "higher_by_eV": {"HSE06": 0.09}, "net_spin_μB": 0, "structure": "One P lies between the sites, with 1 O at 1.65 Å, 1 N at 1.76 Å and 1 Si at 2.41 Å. One B lies on a 4-fold site of Si, with 1 O at 1.46 Å and 3 N at 1.55 to 1.61 Å. A 4-fold site of Si is empty, 2.43 Å from the P and 3.41 Å from the B. Those two atoms are 2.57 Å apart."}}], "search": {"charges_tried": [-6, -5, -4, -3, -2, -1, 0, 1, 2], "r2SCAN_relaxations_in_the_small_cell": 541, "r2SCAN_relaxations_in_the_main_cell": 71, "HSE06_relaxations": 31}, "host_crystal": {"lattice": "relaxed in r²SCAN", "primitive_cell_Å": ["0.0000 0.0000 4.8561", "4.4422 2.7507 0.0000", "-4.4422 2.7507 0.0000"], "atoms_Å": ["Si -2.8714 3.5795 4.8557", "Si 2.8714 1.9219 2.4276", "Si 2.8714 3.5795 4.8557", "Si -2.8714 1.9219 2.4276", "O 0.0000 1.1598 0.2482", "O 0.0000 4.3416 2.6763", "N -2.5025 3.4336 3.1812", "N 2.5025 2.0679 0.7531", "N 2.5025 3.4336 3.1812", "N -2.5025 2.0679 0.7531"], "static_permittivity_in_r2SCAN_xx_yy_zz": [5.3, 6.1, 6.4], "supercells": {"small": {"atoms": 80, "nearest_image_Å": 10.4}, "main": {"atoms": 160, "nearest_image_Å": 13.5, "matrix": [[-2, 2, 1], [-2, -2, -1], [0, -2, 1]], "k_point": [0.23, 0.27, -0.25]}, "large": {"atoms": 320, "nearest_image_Å": 17.2}}}, "notes_on_the_results": {"notes_with_values_in_HSE06_unless_they_name_another_method": ["B_Si–P_Si(-4) has more electrons than such parts usually hold, near the conduction band, so some may be the host's own.", "B_Si–P_Si(-4) has a charge correction of 4.2 eV, so its energy is less sure.", "B_Si–P_Si(-4) has a state in which atoms of the host have left their sites, which isn't counted, whether the host or a guest holds the further electrons. It would lie under the more positive charges for a Fermi level above 6.45 eV. The state that is given lies 0.15 eV above it.", "P_Si(-3) has more electrons than such parts usually hold, near the conduction band, so some may be the host's own.", "P_Si(-5) has a state in which atoms of the host have left their sites, which isn't counted, whether the host or a guest holds the further electrons. It would lie under the more positive charges for a Fermi level above 6.44 eV."]}, "run_times": ["search of many r²SCAN relaxations, four at a time, in the small cell, 12 runs (80 atoms): 465 to 1,763 s each on 16 vCPUs (AMD EPYC).", "r²SCAN relaxation, in the main cell, 72 runs: 28 to 186 s each on 8 vCPUs (AMD EPYC, Intel Xeon).", "HSE06 band edges, in the primitive cell (10 atoms): 25 s on 32 vCPUs (AMD EPYC).", "r²SCAN band edges, in the primitive cell, 2 runs (10 atoms): 5 to 22 s each on 32 vCPUs (AMD EPYC).", "HSE06 relaxation, in the main cell, 32 runs: 6 to 19 s each on one H100.", "r²SCAN relaxation, in the large cell, 5 runs: 4 to 9 s each on one H100.", "PBE0 relaxation, in the main cell, 5 runs: 5 to 9 s each on one H100.", "PBE0 band edges, in the primitive cell (10 atoms): 18 s on 32 vCPUs (AMD EPYC)."]}